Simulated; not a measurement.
{"formula": "Cu2CoGa", "space_group": "P4/mmm", "property": "orbital make-up of the electronic states", "method": {"name": "r²SCAN, with Löwdin's projections of the states", "program": "our DFT code", "known_error": "In our tests on 61 crystals, our DFT code and VASP agreed within 0.05 eV on a centre and 1 point on a share nine times in ten, but another choice of orbitals often changes a share by 10 to 60% of itself, and typically moves a centre by 0.1 eV, or by 0.3 for an early metal's d and 0.7 for a metal's p."}, "notes": ["Our DFT code projects the states on free atoms' orbitals, made orthogonal by Löwdin's method, and our own script averages over energy, so counts and shares are approximate.", "A shell's centre is the mean energy of the middle 80% of its filled states, over all its element's atoms, and its marks are the means around their 10% and 90% points. Its count includes its share of the bonds, so a formally empty shell has one too.", "Energies are from the Fermi level, and states are counted down to −12 eV, or −17 for Ga 4s and Ga 4p. A shell may have gaps between its marks, so its centre is a mean and needn't be a level. Weight in a distant band can pull a mark far out, and the centre too.", "Densities of states are of both spins, and are converged to about 5%, except beside narrow peaks and in dips. Those at the Fermi level are averaged over about 0.1 eV, so beside a steep edge they take in its tail.", "The rest of the states lies in shells that aren't named, such as most elements' outer s, or in no orbital, as between the atoms. Most metals' empty p shells aren't projected on, so their neighbours' counts and shares take in part of that weight.", "The remaining notes are on the crystal's structure and ground state.", "r²SCAN puts the magnetic metals Cr, Fe and Co too low in energy beside many of their compounds, so one that has been made can seem unstable, most of all where that element is among its competing phases.", "r²SCAN can give a metal moments that are too large, or that the real one lacks, and can choose the wrong order."], "structure": {"cell": {"a": 3.587, "c": 3.737}, "sites": [["Cu", "2e", 0, 0.5, 0.5], ["Co", "1a", 0, 0, 0], ["Ga", "1c", 0.5, 0.5, 0]], "relaxed_in": "r²SCAN", "starting_structure": "a calculated one from the Alexandria database"}, "values": {"filled_shells": {"Cu 3d": {"electrons_per_atom": 9.7, "centre_eV": -3.46, "lower_mark_eV": -4.8, "upper_mark_eV": -2.1}, "Co 3d": {"electrons_per_atom": 7.8, "centre_eV": -2.75, "lower_mark_eV": -4.7, "upper_mark_eV": -1.1}, "Ga 4s": {"electrons_per_atom": 1.3, "centre_eV": -7.48, "lower_mark_eV": -10.2, "upper_mark_eV": -1.9}, "Ga 4p": {"electrons_per_atom": 2.7, "centre_eV": -4.35, "lower_mark_eV": -7.8, "upper_mark_eV": -0.9}}, "states_at_the_fermi_level_per_eV_per_atom": 0.23, "mean_states_per_eV_per_atom_in_ranges_from_the_fermi_level": {"−1.5 to 0 eV": 0.5, "−0.3 to 0 eV": 0.24, "0 to 0.3 eV": 0.36, "0 to 1.5 eV": 0.48}, "shares_at_the_fermi_level_percent": {"Ga 4p": 34, "Co 3d": 28, "Cu 3d": 15, "Ga 4s": 4, "the rest": 17}, "states_at_the_fermi_level_per_eV_per_atom_of_its_element": {"Cu 3d": 0.071, "Co 3d": 0.26, "Ga 4s": 0.041, "Ga 4p": 0.32}}, "ground_state": {"method": "r²SCAN", "program": "our DFT code", "energy_above_hull_meV_per_atom": 53, "magnetic_order": "ferromagnetic"}, "notes_on_the_results": {"notes": ["Within 1.5 eV of the Fermi level the density of states, per eV and atom and averaged over about 0.1 eV, is highest (0.89) at +0.45 eV. It stays above half of that from +0.23 to +0.83 eV. Within 1.5 eV of the Fermi level it is lowest (0.22) at −0.10 eV."]}, "run_times": {"this_property": ["Our DFT code, r²SCAN single point with density of states (4 atoms, 10×10×10 k-mesh, 18×18×18 k-mesh for the density of states, spin-polarised): 68 s on 4 vCPUs (AMD EPYC)."]}}